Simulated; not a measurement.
{"formula": "BeP2O6", "space_group": "C222_1", "property": "orbital make-up of the electronic states", "method": {"name": "r²SCAN, with Löwdin's projections of the states", "program": "our DFT code", "known_error": "In our tests on 61 crystals, our DFT code and VASP agreed within 0.05 eV on a centre and 1 point on a share nine times in ten, but another choice of orbitals often changes a share by 10 to 60% of itself, and typically moves a centre by 0.1 eV, or by 0.3 for an early metal's d and 0.7 for a metal's p."}, "notes": ["Our DFT code projects the states on free atoms' orbitals, made orthogonal by Löwdin's method, and our own script averages over energy, so counts and shares are approximate.", "A shell's centre is the mean energy of the middle 80% of its filled states, over all its element's atoms, and its marks are the means around their 10% and 90% points. Its count includes its share of the bonds, so a formally empty shell has one too.", "What a shell has below the lowest energy that is counted, as in the 2s bands of N, O and F, is left out, so its count can be short.", "Energies are from the valence-band top, and states are counted down to −12 eV. A shell may have gaps between its marks, so its centre is a mean and needn't be a level. Weight in a distant band can pull a mark far out, and the centre too.", "The shares of the highest filled and the lowest empty state are means over any states that are degenerate with them. Those within 0.3 eV can differ, since a flatter band nearby can outweigh that state.", "The remaining notes are on the crystal's structure and ground state.", "A real form can lie above another if it is made at high pressure or temperature. DFT can also misrank two forms, as r²SCAN puts rutile above anatase, and hcp Co above bcc.", "The gap in r²SCAN is typically 20 to 30% too narrow, by our tests."], "caution": "Some of these results are doubtful; see the notes after them.", "values": {"filled_shells": {"P 3p": {"electrons_per_atom": 1.1, "centre_eV": -5.84, "lower_mark_eV": -9.9, "upper_mark_eV": -2.0}, "O 2p": {"electrons_per_atom": 5.0, "centre_eV": -3.05, "lower_mark_eV": -7.6, "upper_mark_eV": -0.5}}, "shares_within_0.3_eV_of_the_valence_band_top_percent": {"O 2p": 97, "P 3p": 1, "the rest": 2}, "shares_within_0.3_eV_of_the_conduction_band_bottom_percent": {"O 2p": 4, "P 3p": 1, "the rest": 94}, "shares_of_the_highest_filled_state_percent": {"O 2p": 98, "the rest": 2}, "shares_of_the_lowest_empty_state_percent": {"O 2p": 3, "the rest": 96}}, "structure": {"cell": {"a": 10.16, "b": 9.907, "c": 9.063}, "sites": [["Be", "8c", 0.0948, 0.2391, 0.0432], ["P", "4a", 0.9123, 0, 0], ["P", "4b", 0, 0.4446, 0.25], ["P", "8c", 0.2332, 0.3778, 0.7899], ["O", "8c", 0.015, 0.1295, 0.5085], ["O", "8c", 0.0242, 0.3713, 0.1098], ["O", "8c", 0.1173, 0.4559, 0.7112], ["O", "8c", 0.1834, 0.2829, 0.9034], ["O", "8c", 0.1867, 0.0002, 0.3632], ["O", "8c", 0.1856, 0.1795, 0.1706]], "relaxed_in": "r²SCAN", "starting_structure": "a measured one from the Crystallography Open Database"}, "ground_state": {"method": "r²SCAN", "program": "our DFT code", "energy_above_hull_meV_per_atom": 11, "magnetic_order": "none"}, "notes_on_the_results": {"notes": ["The rest of the states lies in shells that aren't named, such as most elements' outer s, or in no orbital, as between the atoms. At the conduction-band bottom it is so large that the named shells are a poor description.", "The remaining notes are on the crystal's structure and ground state.", "The crystal lies 11 meV per atom above another structure of this formula, a measured one (COD 1007017) in space group P2_1/c."]}, "run_times": {"this_property": ["Our DFT code, r²SCAN single point with density of states (36 atoms, 48 k-points, 384-point k-mesh for the density of states): 75 s on 16 vCPUs (AMD EPYC)."]}}